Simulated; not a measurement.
{"formula": "Ni2ScSbO6", "space_group": "R3", "property": "phonon spectrum", "method": {"name": "harmonic phonons by finite displacements in r²SCAN+U", "program": "The DFT code for the forces and phonopy 4.13 for the interpolation, with our own scripts for the force constants and sums", "known_error": "In our tests of r²SCAN on magnetic insulators, mostly with a U, the highest optical frequency at Γ, without any longitudinal shift, was typically 1% from the measured one and at worst 35% (17 crystals), and the entropy, which lacks the spins' part, up to 22% too low (4)."}, "notes": ["The force constants are from frozen waves at 4 distinct wavevectors, on a superlattice that is at least 10 Å across.", "The LO–TO splitting is from Born charges and ε∞ found by perturbation theory with PBEsol+U, on the crystal as relaxed in PBEsol+U, with a U of 6.2 eV on Ni, so the longitudinal modes and the highest frequency are less sure than the rest.", "The optical frequencies at Γ are without the shift of the longitudinal modes.", "The sums over the modes are given whether or not the crystal survives to each temperature, and leave out anharmonicity, thermal expansion and the spins' part.", "The forces are those of its calculated ferrimagnetic order at 0 K.", "An instability between the calculated wavevectors could be missed, as could a weak one to a uniform strain.", "The Debye temperature is that of a Debye spectrum with the same mean frequency, and can lie far from the usual one, which rests on the sound waves.", "The dispersion's lines are in the reciprocal axes of the conventional cell, and run from Γ up to the wave that doubles the primitive cell. A point with * is interpolated, which is least sure for the lowest branches, and can make a real mode imaginary. At ζ = 0 the longitudinal modes have their shift for that direction.", "Wavevectors q are in the reciprocal axes of the conventional cell.", "The values leave out spin–orbit coupling.", "The remaining notes are on the crystal's structure and ground state.", "In our tests on oxides of divalent Mn or Ni, the gap in r²SCAN with a U was mostly too narrow, by up to 1.8 eV.", "r²SCAN+U can choose the wrong magnetic order, or give one to a crystal that really has none."], "structure": {"cell": {"a": 5.174, "c": 14.066}, "sites": [["Ni", "3a", 0, 0, 0], ["Ni", "3a", 0, 0, 0.4951], ["Sc", "3a", 0, 0, 0.2033], ["Sb", "3a", 0, 0, 0.6967], ["O", "9b", 0.0298, 0.3472, 0.7642], ["O", "9b", 0.0375, 0.6667, 0.269]], "relaxed_in": "r²SCAN+U (U = 2.4 eV on Ni)", "starting_structure": "a calculated one from the Materials Project"}, "values": {"has_imaginary_modes": false, "highest_frequency_cm-1": 714, "optical_frequencies_at_gamma_cm-1": [181, 216, 216, 230, 240, 240, 282, 282, 299, 306, 306, 343, 343, 354, 402, 416, 416, 439, 476, 476, 530, 555, 555, 603, 635, 635, 708], "highest_longitudinal_frequency_at_gamma_cm-1": 711, "frequencies_at_zone_boundary_cm-1": {"q = (0, 1/2, 1)": [119, 127, 160, 165, 176, 188, 206, 213, 234, 259, 285, 295, 313, 339, 345, 355, 364, 384, 423, 456, 460, 471, 493, 542, 572, 600, 608, 635, 683, 700], "q = (0, 0, 3/2)": [121, 121, 158, 158, 172, 184, 225, 267, 267, 279, 281, 281, 323, 323, 336, 336, 359, 408, 428, 428, 460, 460, 509, 551, 558, 558, 631, 631, 708, 714], "q = (1/2, 0, 1/2)": [127, 127, 147, 154, 176, 189, 234, 251, 266, 272, 273, 285, 301, 313, 335, 348, 377, 395, 409, 440, 460, 476, 484, 534, 558, 582, 613, 647, 705, 708]}, "dispersion_cm-1": {"(ζ, 0, 0)": {"ζ = 0": [0, 0, 0, 181, 216, 216, 230, 240, 245, 282, 283, 299, 306, 318, 343, 351, 354, 402, 416, 439, 454, 476, 528, 530, 555, 590, 603, 635, 708, 711], "ζ = 3/4*": [111, 114, 156, 173, 178, 189, 215, 235, 255, 277, 281, 292, 317, 324, 337, 351, 365, 391, 423, 443, 458, 469, 505, 535, 559, 584, 613, 639, 703, 706], "ζ = 3/2": [119, 127, 160, 165, 176, 188, 206, 213, 234, 259, 285, 295, 313, 339, 345, 355, 364, 384, 423, 456, 460, 471, 493, 542, 572, 600, 608, 635, 683, 700]}, "(ζ, ζ, 0)": {"ζ = 0": [0, 0, 0, 181, 216, 216, 230, 240, 245, 282, 283, 299, 306, 318, 343, 351, 354, 402, 416, 439, 454, 476, 528, 530, 555, 590, 603, 635, 708, 711], "ζ = 1/3*": [131, 141, 145, 156, 170, 187, 204, 226, 259, 275, 279, 288, 308, 320, 346, 360, 369, 392, 412, 447, 462, 469, 487, 526, 571, 597, 610, 641, 695, 703], "ζ = 1/2": [119, 127, 160, 165, 176, 188, 206, 213, 234, 259, 285, 295, 313, 339, 345, 355, 364, 384, 423, 456, 460, 471, 493, 542, 572, 600, 608, 635, 683, 700]}, "(0, 0, ζ)": {"ζ = 0": [0, 0, 0, 181, 216, 216, 232, 240, 240, 282, 282, 306, 306, 342, 343, 343, 382, 404, 416, 416, 476, 476, 483, 551, 555, 555, 635, 635, 707, 709], "ζ = 3/4*": [75, 76, 122, 181, 186, 193, 223, 245, 259, 286, 287, 311, 312, 313, 337, 345, 371, 408, 417, 423, 468, 471, 496, 550, 551, 563, 628, 637, 708, 712], "ζ = 3/2": [121, 121, 158, 158, 172, 184, 225, 267, 267, 279, 281, 281, 323, 323, 336, 336, 359, 408, 428, 428, 460, 460, 509, 551, 558, 558, 631, 631, 708, 714]}}, "density_of_states": {"bin_width_cm-1": 40, "percent_of_modes": [0, 1, 3, 7, 9, 7, 8, 10, 9, 7, 4, 9, 3, 4, 6, 5, 1, 7]}, "mean_frequency_cm-1": 372, "mean_frequency_by_element_cm-1": {"Ni": 224, "Sc": 280, "Sb": 241, "O": 459}, "debye_temperature_of_the_mean_frequency_K": 714, "widest_gap_cm-1": 36, "branch_groups": [{"branches": 28, "range_cm-1": [0, 647], "kinetic_energy_percent": {"O": 58, "Ni": 21, "Sc": 11, "Sb": 11}}, {"branches": 2, "range_cm-1": [683, 714], "kinetic_energy_percent": {"O": 94}}], "zero_point_energy_meV_per_atom": 69.3, "vibrational_free_energy_meV_per_atom": {"50 K": 69, "100 K": 68, "200 K": 61, "298 K": 48, "600 K": -31, "1000 K": -190}, "vibrational_entropy_J_per_K_mol_atoms": {"50 K": 0.5, "100 K": 3.1, "200 K": 10.2, "298 K": 16.9, "600 K": 31.8, "1000 K": 44.0}, "isochoric_heat_capacity_J_per_K_mol_atoms": {"50 K": 1.6, "100 K": 6.4, "200 K": 14.5, "298 K": 18.8, "600 K": 23.1, "1000 K": 24.2}, "isochoric_specific_heat_at_298_K_J_per_g_K": 0.495, "mean_on_site_force_constant_N_per_m": {"Ni": 199, "Sc": 240, "Sb": 568, "O": 220}, "rms_displacement_along_one_axis_at_298_K_Å": {"Ni": 0.064, "Sc": 0.062, "Sb": 0.051, "O": 0.07}, "rms_displacement_along_one_axis_at_0_K_Å": {"Ni": 0.038, "Sc": 0.04, "Sb": 0.028, "O": 0.052}, "rms_displacement_by_axis_at_298_K_Å": {"Ni": {"c": 0.066, "perpendicular to c": 0.063}, "Sc": {"c": 0.063, "perpendicular to c": 0.062}, "Sb": {"c": 0.052, "perpendicular to c": 0.051}, "O": {"c": 0.072, "perpendicular to c": 0.068}}}, "measured": ["Measured: highest zone-centre phonon 723 cm⁻¹ (polycrystal, unpolarised Raman)."], "ground_state": {"method": "r²SCAN+U", "program": "dft", "energy_above_hull_meV_per_atom": 0, "magnetic_order": "ferrimagnetic"}, "notes_on_the_results": {"notes": ["The zone's boundary is listed only where a wave doubles the cell. The softest mode there has 41% of its kinetic energy on Sb, 29% on Ni, 19% on O and 11% on Sc.", "The remaining notes are on the crystal's structure and ground state.", "Its opposed Ni moments are equal, as in an antiferromagnet, and it counts as ferrimagnetic only because no symmetry relates their sites."]}, "run_times": {"this_property": ["r²SCAN+U single point (10 atoms, 200 k-points, spin-polarised): 25 s on 4 vCPUs (AMD EPYC).", "r²SCAN+U single point, 92 runs (spin-polarised): from 15 s (10 atoms, 200 k-points) to 57 s (20 atoms, 100 k-points) on 16 vCPUs (AMD EPYC), summing to 46 min.", "PBEsol+U single point, 2 runs (10 atoms, spin-polarised): 11 s (98 k-points) and 18 s (7×7×7 k-mesh) on 4 vCPUs (AMD EPYC).", "PBEsol+U relaxation (10 atoms, 98 k-points, spin-polarised, 5 steps): 17 s on 4 vCPUs (AMD EPYC).", "PBEsol+U single point with band energies, 3 runs (10 atoms, 7×7×7 k-mesh, spin-polarised): from 15 s (bands at 15 k-points) to 27 s (bands at 92 k-points) on 4 vCPUs (AMD EPYC), summing to 64 s.", "PBEsol+U DFPT permittivity and Born charges with their ground state (10 atoms, 98 k-points, 128-point k-mesh for the field's response in a reduced basis, 1,152-point k-mesh for the sum of the electric susceptibility, spin-polarised): 2.3 min on 16 vCPUs (AMD EPYC).", "phonopy, phonon spectrum and thermal properties from given force constants (10 atoms): 9 s on 4 vCPUs (Intel Xeon).", "phonopy, phonon density of states from given force constants (10 atoms): 5 s on 4 vCPUs (Intel Xeon).", "phonopy, phonon dispersion from given force constants (10 atoms): 3 s on 4 vCPUs (Intel Xeon).", "Together these used 13 vCPU-hours."]}}